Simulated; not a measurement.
{"formula": "Sn5Te6", "space_group": "R-3m", "property": "surface energy and work function", "of": {"face": "(0 1 -1 2)", "termination": "half a plane of Sn, with Sn at 0.36 Å, Te at 0.64 Å, Te at 1.03 Å, Te at 1.42 Å, Sn at 1.68 Å, Sn at 2.05 Å and Te at 2.32 Å beneath it as cut"}, "method": {"name": "r²SCAN+rVV10 on a slab", "program": "dft", "known_error": "In our r²SCAN tests, work functions were 0.2 eV too low on average and up to 0.7 (37 faces of 16 crystals), and five elements' mean surface energies within 21% of measurement; compounds' are untested."}, "notes": ["The surface stress is rough: in our test on one face of a metal, it went from 0.8 to 1.9 N/m with the mesh and the thickness.", "Layers, chains or molecules can stay where the learned potential left them, with forces under the limit, so the outer atoms' moves are unsure.", "The cut leaves half of one plane on each side, and a face that ends in a whole plane can have very different values.", "The cut breaks 13.9 Sn–Te (2.96 to 3.31 Å) bonds per nm², for the two new faces together.", "The slab is bare and stoichiometric. A learned potential (PET-OMat) chose its cut and starting positions, from which r²SCAN+rVV10 relaxed it, with its middle held. A reconstruction may have been missed, and no other thickness was tried.", "The values leave out spin–orbit coupling."], "structure": {"cell": {"a": 4.34, "c": 64.353}, "sites": [["Sn", "3a", 0, 0, 0], ["Sn", "6c", 0, 0, 0.2744], ["Sn", "6c", 0, 0, 0.4524], ["Te", "6c", 0, 0, 0.0855], ["Te", "6c", 0, 0, 0.1897], ["Te", "6c", 0, 0, 0.3617]], "relaxed_in": "r²SCAN+rVV10", "starting_structure": "a calculated one, made by putting other elements into a structure from the Materials Project or the Crystallography Open Database and relaxing it with the learned potential PET-OMat", "slab": {"atoms": 66, "thickness_A": 11.2, "surface_cell": {"a": 8.68, "b": 21.6, "gamma": 90.0}}}, "values": {"surface_energy_J_per_m2": 0.43, "work_function_eV": 4.51, "tensile_surface_stress_averaged_over_directions_N_per_m": 0.1, "outer_atoms_move_out_from_slab_middle_A": {"Sn": -0.23}}, "ground_state": {"method": "r²SCAN+rVV10", "program": "dft", "energy_above_hull_meV_per_atom": 0, "magnetic_order": "none"}, "notes_on_the_results": {"notes": ["Another cut of this face gives 0.42 J/m²."]}, "run_times": {"this_property": ["The learned potential PET-OMat, first guess at the structure, which DFT may not use (11 atoms): 11 s on 4 vCPUs (AMD EPYC).", "The learned potential PET-OMat, screening and relaxations of candidate slabs, 3 runs (at most 112 atoms): from 90 s (1 face) to 4.9 min (15 faces) on 16 vCPUs, summing to 8.9 min.", "r²SCAN+rVV10 relaxation in a fixed cell (11 atoms, 81 k-points, cell with vacuum, 6 steps): 28 s on 4 vCPUs (AMD EPYC).", "r²SCAN+rVV10 single point, 2 runs (11 atoms): 19 s (169 k-points, cell with vacuum) and 98 s (676 k-points) on 4 vCPUs.", "r²SCAN+rVV10 relaxation in a fixed cell, 5 runs (cell with vacuum): from 51 s (33 atoms, 18 k-points, 7 steps) to 4.8 min (66 atoms, 10 k-points, 8 steps) on 16 vCPUs, summing to 16 min.", "r²SCAN+rVV10 single point (33 atoms, 39 k-points, cell with vacuum): 4 s on one H100 GPU.", "r²SCAN+rVV10 single point (11 atoms, 702 k-points): 3.8 min on 4 vCPUs (Intel Xeon 6975P-C).", "r²SCAN+rVV10 single point, 7 runs: from 66 s (22 atoms, 378 k-points) to 4.7 min (66 atoms, 21 k-points, cell with vacuum) on 16 vCPUs, summing to 17 min.", "Together these used 12 vCPU-hours and 4 s of an H100.", "These runs were for 6 cuts of its faces together."]}}